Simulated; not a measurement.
{"material": "amorphous SiO₂/largely crystalline HfO₂ with an oxide layer of 75% Ta and 25% Pr", "family": "dipole layers between amorphous silica and largely crystalline hafnia", "design": {"dopant": "Pr", "codopant": "Ta", "share": 75}, "added_cations_1e14_per_cm2": {"Pr": 1.81, "Ta": 5.44}, "method": "Learned potentials made this structure. NEP89 quenched the two films, and PET-MAD relaxed them, and then, with every mass set to 25 u, melted the middle of the stack at 5000 K, held it at 3200 K for 4.5 ps, cooled it to 1400 K in 9 ps and then to 100 K, and relaxed it. r²SCAN in our DFT code at 500 eV (PAW, Γ point, dipole correction) then relaxed it for up to 12 steps, towards 0.12 eV/Å. Atoms tagged 0 stayed where the potentials put them, and those tagged 2 moved as one body. The undoped stacks' and crystalline oxides' values were calculated beforehand in our DFT code, with the same PAW files. A threshold shift is the vacuum step of a blank, which is the same stack with a layer of HfO₂, less this stack's. The learned potential is poor for open 4f shells, so it melted La in place of Pr, and only the DFT relaxation tells the two apart. There Pr is trivalent, with its 4f electrons held in the core, so their levels are left out of the gap.", "check_against_measurements": "This method missed its check: for six elements, differences between mean shifts were 0.32 V off, where 0.25 was allowed and predicting no change gives 0.44. That supports a large change's direction, and not its size. The other quantities are unchecked. No measured shift was compared for Pr.", "limits": "There is no silicon channel, gate metal or fixed charge, and the layer was put at the interface by hand. The potentials have no explicit long-range electrostatics. PET-MAD's energies favour large dipoles more than r²SCAN's do, so it probably exaggerates differences between layers. The slab's free faces can set its gap. The melt's height is fixed by an assumed volume for each oxide, which the added thickness mostly repeats.", "note": "This is one small glass. Its step scatters from glass to glass by 0.6 to 1.2 V, depending on the layer, so only the mean of many is a prediction. A state's shares are as our DFT code divides it among the atoms, and another division would give other shares.", "caution": "Some of these results are doubtful; see the notes after them.", "zero_of_the_shifts": "The blank only adds HfO₂ to HfO₂, which should shift nothing, yet its vacuum step lies 0.26 ± 0.05 V from that of the stack with no layer, for an unknown cause. So the zero of these shifts is unsure by about that much, and those from the blank were mostly more negative than the measured ones. This layer's mean shift is negative from the blank and positive from the stack with no layer, so the calculation doesn't show which way it moves a threshold.", "threshold_shift_of_all_cells_V": {"mean": -0.26, "standard_error": 0.074, "cells": 127, "mean_from_the_stack_with_no_layer": 0.009}, "r2SCAN": {"vacuum_step_hafnia_less_silica_eV": -1.46, "slab_gap_eV": 3.962, "highest_filled_state_shares": {"Si": 0.03, "O": 0.95, "Hf": 0.0, "Ta": 0.0, "Pr": 0.01}, "lowest_empty_state_shares": {"Si": 0.01, "O": 0.34, "Hf": 0.05, "Ta": 0.6, "Pr": 0.01}, "threshold_shift_V": -0.622, "largest_force_left_eV_per_angstrom": 0.658, "dopants": {"Pr": {"effective_coordination_number": 5.95, "oxygen_bond_angstrom": 2.47, "share_of_its_oxygens_on_Si": 0.5, "share_of_its_oxygens_on_Hf": 0.43}, "Ta": {"effective_coordination_number": 5.15, "oxygen_bond_angstrom": 1.943, "share_of_its_oxygens_on_Si": 0.24, "share_of_its_oxygens_on_Hf": 0.66}}, "Si_O_Si_bridges": 42, "oxygens_on_one_Si": 12, "O_O_bonds": 0}, "structure_from_the_learned_potentials": {"cell_angstrom": [10.5, 10.5, 30.0], "elements": "Si Si Si O O Si O Si O O O O O Si O Si O Si O O O Si O O Si O O O O O Si Si Si O Si Si O Si O O O O Si O Si O O O O O Si Si O O O Si Si O O O Si O O Si O O O O O O O O Hf O O O Hf O O O O O O O O O O O Hf Hf O O O O Hf O Hf Hf Hf Hf Hf O O O O Hf O Hf O Hf Hf O O O O Hf O O Hf O Hf Hf Hf O O Hf Hf O Hf Hf O O O O Hf O O O O O O O O O O O O O O O O Ta Pr O O O Ta Pr O Ta O O Ta Ta O O O Ta O O", "tags": "10000010011110101010001000001111110011000001101000111111111011110110100012221221221222211111122111212121121212221121112221122111221221211122122111111111111111111111111111", "positions_angstrom": [[3.244, 8.898, 12.312], [4.351, 6.326, 8.97], [2.448, 8.462, 8.121], [2.838, 4.144, 6.281], [7.627, 9.33, 5.423], [5.653, 1.527, 7.87], [5.113, 0.766, 9.197], [7.677, 0.293, 6.118], [6.146, 0.677, 6.551], [8.871, 0.763, 14.791], [4.594, 8.51, 13.104], [4.211, 6.426, 10.562], [2.348, 9.971, 13.126], [7.079, 5.138, 6.223], [7.035, 8.2, 12.22], [1.261, 4.443, 6.531], [2.211, 4.96, 10.758], [0.442, 7.311, 6.472], [6.098, 0.18, 12.47], [1.574, 8.473, 6.738], [0.241, 3.421, 5.73], [9.214, 2.897, 6.046], [2.461, 7.44, 12.151], [8.537, 1.519, 5.387], [8.112, 7.9, 6.053], [5.745, 7.101, 8.812], [7.882, 7.853, 7.674], [10.353, 6.924, 7.923], [0.54, 3.104, 10.231], [2.799, 1.52, 10.07], [0.053, 7.479, 9.455], [9.649, 10.272, 10.696], [7.486, 6.738, 11.781], [0.043, 5.981, 10.158], [7.291, 6.694, 8.663], [4.309, 4.074, 6.96], [6.29, 4.106, 16.691], [6.073, 9.209, 13.102], [3.362, 9.729, 8.469], [4.557, 2.524, 7.272], [8.149, 4.062, 5.662], [8.451, 0.153, 7.535], [8.473, 1.536, 8.404], [1.499, 2.182, 12.403], [3.698, 0.198, 9.731], [7.405, 5.312, 7.815], [1.505, 8.203, 9.425], [3.285, 7.091, 8.035], [7.002, 2.208, 8.474], [9.685, 7.836, 5.619], [1.73, 10.267, 14.586], [5.399, 5.132, 13.515], [7.808, 6.563, 10.19], [1.165, 3.821, 15.974], [1.01, 5.016, 13.629], [1.378, 1.809, 10.84], [3.092, 6.005, 11.637], [8.838, 0.984, 9.873], [3.691, 9.656, 10.96], [4.376, 4.826, 8.394], [10.212, 8.327, 15.609], [0.325, 9.467, 14.644], [0.093, 6.869, 14.992], [0.927, 4.629, 9.783], [0.984, 4.418, 8.15], [3.843, 5.296, 12.917], [6.538, 9.288, 14.646], [9.368, 2.627, 7.644], [2.714, 9.036, 19.325], [7.318, 6.586, 5.489], [1.026, 5.926, 5.893], [5.529, 4.662, 6.034], [4.096, 1.116, 19.14], [3.871, 6.27, 22.791], [6.358, 1.023, 24.55], [3.871, 9.769, 22.792], [1.364, 2.692, 20.473], [6.4, 6.27, 22.593], [1.153, 6.266, 22.614], [0.345, 5.747, 18.802], [6.357, 4.521, 24.547], [3.559, 1.016, 24.61], [7.78, 0.798, 20.427], [8.798, 8.017, 24.613], [1.113, 4.516, 24.57], [6.358, 8.026, 24.543], [9.127, 2.763, 22.798], [7.642, 8.042, 20.217], [1.231, 9.849, 20.51], [6.521, 9.674, 20.482], [4.503, 1.869, 17.038], [10.49, 4.451, 20.964], [6.001, 7.541, 17.162], [6.4, 9.777, 22.589], [2.41, 6.267, 24.193], [8.68, 8.616, 15.886], [6.688, 6.312, 20.529], [1.297, 6.163, 20.436], [10.245, 1.014, 23.093], [0.87, 3.042, 14.063], [7.651, 9.768, 24.178], [2.478, 0.662, 17.73], [1.154, 9.768, 22.612], [5.233, 9.822, 18.875], [5.248, 4.574, 20.992], [2.409, 2.765, 24.193], [9.424, 3.574, 13.88], [10.242, 4.514, 23.096], [0.455, 7.991, 20.923], [7.651, 6.267, 24.18], [2.41, 9.767, 24.194], [9.127, 9.765, 22.796], [6.453, 1.376, 15.247], [5.278, 1.018, 20.914], [6.402, 2.766, 22.59], [6.722, 2.779, 20.466], [2.564, 0.976, 20.554], [3.571, 3.313, 15.143], [7.65, 2.764, 24.179], [3.558, 8.017, 24.609], [4.989, 4.519, 23.074], [9.245, 1.075, 19.045], [9.333, 4.473, 19.155], [1.155, 2.761, 22.611], [3.873, 2.768, 22.794], [4.52, 7.792, 18.686], [2.52, 2.594, 16.818], [5.175, 7.963, 20.863], [4.988, 8.021, 23.072], [4.99, 1.019, 23.073], [3.165, 7.714, 17.228], [1.114, 8.018, 24.57], [8.797, 4.514, 24.611], [5.201, 2.903, 19.201], [10.243, 8.017, 23.095], [8.082, 2.797, 18.928], [10.467, 1.036, 20.947], [7.838, 4.654, 20.594], [1.114, 1.018, 24.57], [8.8, 1.013, 24.612], [8.11, 5.69, 17.997], [9.128, 6.266, 22.801], [3.557, 4.518, 24.608], [5.296, 5.871, 14.965], [0.068, 2.725, 18.876], [2.538, 4.391, 20.745], [6.424, 5.655, 12.359], [8.921, 6.323, 12.491], [3.451, 4.661, 17.451], [9.043, 10.419, 12.148], [2.764, 2.86, 18.899], [5.393, 2.849, 15.649], [2.719, 5.8, 15.553], [9.638, 8.708, 10.083], [8.092, 0.282, 17.598], [3.16, 6.416, 19.606], [3.927, 4.566, 19.36], [7.711, 1.602, 12.865], [1.576, 1.332, 15.078], [9.614, 5.515, 14.003], [5.876, 3.583, 13.79], [0.308, 10.162, 18.76], [1.994, 9.292, 17.512], [6.849, 5.966, 16.642], [0.503, 8.283, 17.016], [0.663, 0.37, 10.589], [8.127, 5.806, 15.184], [7.723, 10.323, 15.786], [2.652, 9.572, 15.706], [5.487, 5.907, 18.913]]}, "structure_after_r2SCAN": {"cell_angstrom": [10.5, 10.5, 30.0], "elements": "Si Si Si O O Si O Si O O O O O Si O Si O Si O O O Si O O Si O O O O O Si Si Si O Si Si O Si O O O O Si O Si O O O O O Si Si O O O Si Si O O O Si O O Si O O O O O O O O Hf O O O Hf O O O O O O O O O O O Hf Hf O O O O Hf O Hf Hf Hf Hf Hf O O O O Hf O Hf O Hf Hf O O O O Hf O O Hf O Hf Hf Hf O O Hf Hf O Hf Hf O O O O Hf O O O O O O O O O O O O O O O O Ta Pr O O O Ta Pr O Ta O O Ta Ta O O O Ta O O", "tags": "10000010011110101010001000001111110011000001101000111111111011110110100012221221221222211111122111212121121212221121112221122111221221211122122111111111111111111111111111", "positions_angstrom": [[3.605, 8.658, 12.182], [4.351, 6.326, 8.97], [2.448, 8.462, 8.121], [2.838, 4.144, 6.281], [7.627, 9.33, 5.423], [5.653, 1.527, 7.87], [5.145, 0.757, 9.196], [7.677, 0.293, 6.118], [6.146, 0.677, 6.551], [9.528, 0.753, 14.661], [4.92, 8.148, 12.953], [4.299, 6.297, 10.566], [2.944, 9.906, 12.967], [7.079, 5.138, 6.223], [7.384, 7.97, 12.289], [1.261, 4.443, 6.531], [2.259, 4.875, 10.758], [0.442, 7.311, 6.472], [6.237, -0.098, 12.306], [1.574, 8.473, 6.738], [0.241, 3.421, 5.73], [9.214, 2.897, 6.046], [2.626, 7.317, 12.145], [8.537, 1.519, 5.387], [8.112, 7.9, 6.053], [5.745, 7.101, 8.812], [7.882, 7.853, 7.674], [10.353, 6.924, 7.923], [0.666, 3.006, 10.252], [2.867, 1.305, 10.29], [0.084, 7.419, 9.455], [9.65, 10.181, 10.62], [7.604, 6.491, 11.77], [0.103, 5.918, 10.151], [7.291, 6.694, 8.663], [4.309, 4.074, 6.96], [6.545, 3.498, 16.544], [6.326, 8.98, 13.026], [3.362, 9.729, 8.469], [4.557, 2.524, 7.272], [8.149, 4.062, 5.662], [8.451, 0.153, 7.535], [8.473, 1.536, 8.404], [1.278, 1.745, 12.447], [3.798, 0.077, 9.769], [7.405, 5.312, 7.815], [1.519, 8.172, 9.432], [3.285, 7.091, 8.035], [7.002, 2.208, 8.474], [9.685, 7.836, 5.619], [2.124, 9.806, 14.333], [5.465, 4.802, 13.41], [7.834, 6.446, 10.161], [1.221, 3.031, 15.959], [0.908, 4.239, 13.763], [1.367, 1.624, 10.865], [3.186, 5.864, 11.628], [8.771, 0.958, 9.894], [4.01, 9.345, 10.785], [4.376, 4.826, 8.394], [10.521, 7.973, 14.961], [0.768, 9.009, 13.98], [0.34, 6.46, 14.52], [0.975, 4.55, 9.789], [0.984, 4.418, 8.15], [3.879, 5.074, 12.897], [6.712, 9.19, 14.579], [9.368, 2.627, 7.644], [2.933, 8.278, 19.061], [7.318, 6.586, 5.489], [1.026, 5.926, 5.893], [5.529, 4.662, 6.034], [4.391, 0.362, 18.883], [4.192, 5.482, 22.531], [6.679, 0.236, 24.29], [4.192, 8.982, 22.533], [1.67, 1.901, 20.23], [6.722, 5.483, 22.333], [1.474, 5.478, 22.354], [0.562, 5.03, 18.554], [6.678, 3.734, 24.288], [3.88, 0.228, 24.351], [8.062, -0.002, 20.096], [9.119, 7.23, 24.354], [1.434, 3.729, 24.31], [6.679, 7.239, 24.283], [9.448, 1.975, 22.539], [7.953, 7.291, 20.053], [1.508, 9.069, 20.253], [6.8, 8.886, 20.234], [4.821, 1.236, 16.623], [10.782, 3.686, 20.713], [6.214, 6.991, 17.05], [6.721, 8.989, 22.329], [2.731, 5.48, 23.934], [9.003, 8.418, 15.039], [7.01, 5.528, 20.186], [1.555, 5.4, 20.185], [10.566, 0.227, 22.834], [0.503, 2.221, 14.19], [7.972, 8.98, 23.918], [2.853, -0.08, 17.472], [1.476, 8.98, 22.353], [5.465, 9.079, 18.67], [5.554, 3.809, 20.704], [2.73, 1.978, 23.934], [9.156, 3.183, 13.658], [10.563, 3.727, 22.836], [0.72, 7.217, 20.678], [7.972, 5.48, 23.921], [2.731, 8.98, 23.934], [9.448, 8.978, 22.537], [6.986, 1.213, 14.825], [5.582, 0.274, 20.669], [6.723, 1.978, 22.331], [6.985, 2.017, 20.212], [2.86, 0.19, 20.298], [3.755, 2.829, 14.944], [7.971, 1.977, 23.92], [3.879, 7.23, 24.35], [5.31, 3.732, 22.814], [9.557, 0.353, 18.793], [9.595, 3.724, 18.99], [1.476, 1.974, 22.352], [4.194, 1.981, 22.535], [4.66, 7.079, 18.475], [2.788, 1.913, 16.557], [5.466, 7.168, 20.572], [5.309, 7.233, 22.812], [5.311, 0.232, 22.814], [3.26, 6.972, 16.981], [1.435, 7.231, 24.311], [9.118, 3.727, 24.352], [5.481, 2.142, 18.916], [10.564, 7.23, 22.836], [8.358, 2.07, 18.688], [10.754, 0.264, 20.695], [8.129, 3.844, 20.461], [1.435, 0.231, 24.311], [9.121, 0.226, 24.352], [8.204, 5.106, 18.154], [9.449, 5.479, 22.542], [3.878, 3.731, 24.349], [5.42, 5.289, 14.953], [0.348, 1.975, 18.67], [2.811, 3.614, 20.502], [6.429, 5.507, 12.309], [8.972, 5.846, 12.386], [3.617, 3.948, 17.265], [9.124, 10.338, 12.094], [3.057, 2.077, 18.664], [5.623, 2.412, 15.363], [2.708, 5.048, 15.364], [9.614, 8.622, 10.035], [8.47, -0.285, 17.195], [3.399, 5.656, 19.398], [4.176, 3.788, 19.107], [7.683, 1.563, 12.453], [1.833, 0.75, 15.007], [9.646, 5.011, 13.903], [5.912, 3.224, 13.438], [0.607, 9.442, 18.503], [2.209, 8.619, 17.195], [7.019, 5.374, 16.672], [0.603, 8.0, 16.469], [0.628, 0.281, 10.346], [8.4, 5.388, 15.334], [8.202, 10.13, 15.37], [2.913, 8.916, 15.413], [5.676, 5.168, 18.591]]}, "notes_on_the_results": {"known_limit": "Where our DFT code holds a lanthanide's 4f shell in the core, it uses pslibrary's PAW files with an added f projector. That projector was set by agreement with VASP, so a repeat in VASP isn't wholly independent. "}, "run_times": ["melt and quench of 2 cells with the learned potential PET-MAD, 64 runs (170 atoms): 3,091 to 5,997 s each on 4 vCPUs (AMD EPYC, Intel Xeon).", "r²SCAN relaxation in our DFT code, 128 runs (170 atoms): 136 to 836 s each on 16 vCPUs (AMD EPYC, Intel Xeon).", "HSE06 single point in our DFT code, 4 runs (170 atoms): 491 to 578 s each on 16 vCPUs (AMD EPYC)."]}